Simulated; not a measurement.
{"formula": "RbCuPu2S4", "space_group": "Cmcm", "property": "orbital make-up of the electronic states", "method": {"name": "r²SCAN, with Löwdin's projections of the states", "program": "our DFT code", "known_error": "In our tests on 61 crystals, our DFT code and VASP agreed within 0.05 eV on a centre and 1 point on a share nine times in ten, but another choice of orbitals often changes a share by 10 to 60% of itself, and typically moves a centre by 0.1 eV, or by 0.3 for an early metal's d and 0.7 for a metal's p."}, "notes": ["Our DFT code projects the states on free atoms' orbitals, made orthogonal by Löwdin's method, and our own script averages over energy, so counts and shares are approximate.", "A shell's centre is the mean energy of the middle 80% of its filled states, over all its element's atoms, and its marks are the means around their 10% and 90% points. Its count includes its share of the bonds, so a formally empty shell has one too.", "Energies are from the valence-band top, and states are counted down to −12 eV, or −17 for Rb 4p, Pu 6d and S 3p. A shell may have gaps between its marks, so its centre is a mean and needn't be a level. Weight in a distant band can pull a mark far out, and the centre too.", "In reality the 5f states of Pu are much changed by spin–orbit coupling and by correlation, which are left out, so their figures are only a rough guide.", "The shares of the highest filled and the lowest empty state are means over any states that are degenerate with them. Those within 0.3 eV can differ, since a flatter band nearby can outweigh that state.", "The rest of the states lies in shells that aren't named, such as most elements' outer s, or in no orbital, as between the atoms. Most metals' empty p shells aren't projected on, so their neighbours' counts and shares take in part of that weight.", "The d shell of Pu is wide enough to take in part of the neighbours' states, so its weight in the filled states can be too high.", "These states are calculated without spin–orbit coupling, which would split Rb 4p.", "The remaining notes are on the crystal's structure and ground state.", "A partly filled 5f shell has several states in r²SCAN, and a calculation can end in one that is up to 0.1 eV per atom above the lowest, with another gap and another ranking of the magnetic orders.", "r²SCAN puts the filled 5f levels of plutonium too high and the empty ones too low, so the real gap may be much wider than r²SCAN's.", "r²SCAN can choose the wrong magnetic order, or give one to a crystal that really has none."], "caution": "The crystal's structure or ground state is in some doubt; see the notes after the results.", "structure": {"cell": {"a": 4.04, "b": 14.091, "c": 13.829}, "sites": [["Rb", "4c", 0, 0.1067, 0.25], ["Cu", "4c", 0, 0.8349, 0.25], ["Pu", "8f", 0, 0.3673, 0.0593], ["S", "4a", 0, 0, 0], ["S", "4c", 0, 0.424, 0.25], ["S", "8f", 0, 0.2574, 0.6113]], "relaxed_in": "r²SCAN", "starting_structure": "a calculated one from the Alexandria database"}, "values": {"filled_shells": {"Rb 4p": {"electrons_per_atom": 6.0, "centre_eV": -11.23, "lower_mark_eV": -11.4, "upper_mark_eV": -11.1}, "Cu 3d": {"electrons_per_atom": 9.7, "centre_eV": -2.35, "lower_mark_eV": -4.0, "upper_mark_eV": -1.2}, "Pu 6d": {"electrons_per_atom": 2.0, "centre_eV": null, "lower_mark_eV": null, "upper_mark_eV": -1.8}, "Pu 5f": {"electrons_per_atom": 5.3, "centre_eV": -0.83, "lower_mark_eV": -2.2, "upper_mark_eV": -0.3}, "S 3p": {"electrons_per_atom": 4.7, "centre_eV": -3.33, "lower_mark_eV": -4.8, "upper_mark_eV": -1.5}}, "shares_within_0.3_eV_of_the_valence_band_top_percent": {"Pu 5f": 89, "S 3p": 6, "Cu 3d": 2, "Pu 6d": 1, "the rest": 1}, "shares_within_0.3_eV_of_the_conduction_band_bottom_percent": {"Pu 5f": 86, "Pu 6d": 6, "S 3p": 4, "Cu 3d": 1, "the rest": 2}, "shares_of_the_highest_filled_state_percent": {"Pu 5f": 63, "S 3p": 25, "Cu 3d": 8, "Pu 6d": 2, "the rest": 2}, "shares_of_the_lowest_empty_state_percent": {"Pu 5f": 57, "Pu 6d": 32, "S 3p": 4, "Cu 3d": 2, "the rest": 5}}, "ground_state": {"method": "r²SCAN", "program": "our DFT code", "energy_above_hull_meV_per_atom": 0, "magnetic_order": "antiferromagnetic"}, "notes_on_the_results": {"notes": ["Part of Pu 6d lies far down, among the s bands, which pull its lower mark down to −13.1 eV, and can pull its centre too, which comes out at −5.15 eV, so neither is given as a value.", "The highest energy at which Rb 4p holds most of the states is −11.08 eV, and the next band begins 5.40 eV above that.", "The remaining notes are on the crystal's structure and ground state.", "The ground state's moments on plutonium are the spins alone, without the orbital moments that spin–orbit coupling brings. The real moments on plutonium, and their order, may be quite different, or they may vanish.", "The ground state's band edges weren't searched for again with spin–orbit coupling, so its gap with that may be too wide."]}, "run_times": {"this_property": ["Our DFT code, r²SCAN single point with density of states (32 atoms, 63 k-points, 224-point k-mesh for the density of states, spin-polarised): 2.9 min on 16 vCPUs (AMD EPYC)."]}}